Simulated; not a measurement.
{"formula": "K3Cu2PdBr9", "space_group": "P-3m1", "property": "relaxed structure and formation energy", "method": {"name": "r²SCAN+rVV10", "program": "dft", "known_error": "On compounds with a large volume per atom in our tests, it missed measured formation enthalpies by 0.06 eV per atom and volumes by 1.7% on average. Its competing phases and elements may have used any of our builds. Put on one zero, their energies agreed within 0.13 meV per atom in nine of ten, but about one magnetic run in fifty ended in another state."}, "notes": ["A learned potential took the relaxation's first steps, and DFT finished it. No distortion of lower symmetry was looked for, except any that an order of spins or orbitals brings, so the crystal may be unstable against one.", "The hull is built from a list of measured and predicted phases of these elements, in the same method. Most of those were relaxed by a learned potential and then loosely by DFT, which in a few left the potential's cell as it was.", "In our tests the cohesive energies of 22 transition metals missed by 0.4 eV per atom on average, and a compound carries its elements' errors in proportion.", "The states at the Fermi level are averaged over about 0.1 eV.", "A label such as K1 counts that element's sites, in the structure's order.", "The formation energy is relative to bcc K, fcc Cu, fcc Pd (ferromagnetic in r²SCAN+rVV10, unlike the real metal; the moments lower that metal by about 10 meV per Pd atom) and solid Br₂.", "Our list of phases has no other structure of this formula, so none was compared.", "r²SCAN binds monovalent Cu in halides too weakly against divalent Cu and the metal, by 0.3 to 0.5 eV for each Cu atom in our tests against measurement. So it makes the real CuCl, CuBr and CuI unstable, and halides with less Cu too stable."], "caution": "Some of these results are doubtful; see the notes after them.", "structure": {"cell": {"a": 7.226, "c": 8.804}, "sites": [["K", "1a", 0, 0, 0], ["K", "2d", "1/3", "2/3", 0.3268], ["Cu", "2d", "1/3", "2/3", 0.8383], ["Pd", "1b", 0, 0, 0.5], ["Br", "3e", 0.5, 0, 0], ["Br", "6i", 0.1674, 0.8326, 0.6671]], "relaxed_in": "r²SCAN+rVV10", "before_relaxation": {"source": "a calculated one from the Alexandria database", "space_group": "P-3m1", "cell": {"a": 7.364, "c": 8.966}, "sites": [["K", "1a", 0, 0, 0], ["K", "2d", "1/3", "2/3", 0.3266], ["Cu", "2d", "1/3", "2/3", 0.8392], ["Pd", "1b", 0, 0, 0.5], ["Br", "3e", 0.5, 0, 0], ["Br", "6i", 0.1671, 0.8329, 0.6663]]}}, "values": {"formation_energy_eV_per_atom": -1.034, "energy_above_hull_meV_per_atom": 16, "cohesive_energy_eV_per_atom": 2.95, "band_gap_eV": 0.0, "states_at_fermi_level_per_eV_per_atom": 0.26, "unenhanced_sommerfeld_coefficient_mJ_per_K2_per_mol_of_atoms": 0.62, "density_g_per_cm3": 4.46, "volume_Å3_per_atom": 26.54, "magnetic_order": "none", "dimensions_of_bonding": 3, "is_polar": false, "nearest_neighbours_Å": {"Cu–Br": 2.53, "Pd–Br": 2.56, "K–Br": 3.55}, "neighbours": {"K1": "12 Br (6 at 3.60 and 6 at 3.61 Å) [KBr₁₂ cuboctahedron]", "K2": "12 Br (3 at 3.55, 6 at 3.61 and 3 at 3.65 Å) [KBr₁₂ cuboctahedron]", "Cu": "6 Br (3 at 2.53 and 3 at 2.57 Å) [CuBr₆ octahedron]", "Pd": "6 Br at 2.56 Å [PdBr₆ octahedron]", "Br1": "2 Cu at 2.53 Å (180° apart) and 4 K (2 at 3.55 and 2 at 3.61 Å)", "Br2": "1 Pd at 2.56 Å, 1 Cu at 2.57 Å (Pd–Br–Cu 179°) and 4 K (1 at 3.60, 2 at 3.61 and 1 at 3.65 Å)"}, "lowest_mixture_of_other_formulas": [{"formula": "K2PdBr4", "space_group": "P4/mmm", "share_of_atoms": 0.467, "formation_energy_eV_per_atom": -1.32, "structure_is_from": "the Materials Project"}, {"formula": "KCuBr3", "space_group": "P2_1/c", "share_of_atoms": 0.333, "formation_energy_eV_per_atom": -1.048, "structure_is_by_analogy": true}, {"formula": "CuBr2", "space_group": "C2/m", "share_of_atoms": 0.2, "formation_energy_eV_per_atom": -0.422, "structure_is_from": "the Materials Project"}], "energy_above_that_mixture_meV_per_atom": 16}, "notes_on_the_results": {"notes": ["Through its 6 Br, Cu shares corners with 3 Cu (Cu–Br–Cu 180°) and 3 Pd. Through its 6 Br, Pd shares corners with 6 Cu. That count leaves out K.", "No lower state came from starting with parallel or opposed spins. The first, coarse run had moments, which died in the relaxation.", "In our runs, under 1% of the halogen-rich crystals that began from a measured structure were metals without moments. So the real crystal may distort, split its valences or take moments, and have a gap, though HSE06 seldom opened one in such a metal's own structure."]}, "run_times": {"relaxation_and_ground_state": ["The learned potential PET-MAD, first guess at the structure, which DFT may not use (15 atoms): 13 s on 4 vCPUs (AMD EPYC).", "r²SCAN+rVV10 single point, 2 runs (15 atoms): 9 s (4×4×4 k-mesh, light settings) and 33 s (36 k-points, spin-polarised) on 4 vCPUs (Intel Xeon).", "r²SCAN+rVV10 single point, 12 runs: from 8 s (15 atoms, 4×4×4 k-mesh, spin-polarised, light settings) to 2.1 min (30 atoms, 32 k-points, spin-polarised, light settings) on 16 vCPUs, summing to 5.2 min.", "r²SCAN+rVV10 relaxation, 2 runs (15 atoms, 5×5×5 k-mesh, spin-polarised, 5 steps): 17 to 18 s each on 16 vCPUs (Intel Xeon).", "r²SCAN+rVV10 single point with band energies (15 atoms, 144 k-points, bands at 74 k-points): 27 s on 16 vCPUs (Intel Xeon).", "Together these used 1.7 vCPU-hours."]}}